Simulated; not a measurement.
{"formula": "Sc6AlSn2", "space_group": "P-62m", "property": "orbital make-up of the electronic states", "method": {"name": "r²SCAN, with Löwdin's projections of the states", "program": "our DFT code", "known_error": "In our tests on 61 crystals, our DFT code and VASP agreed within 0.05 eV on a centre and 1 point on a share nine times in ten, but another choice of orbitals often changes a share by 10 to 60% of itself, and typically moves a centre by 0.1 eV, or by 0.3 for an early metal's d and 0.7 for a metal's p."}, "notes": ["Our DFT code projects the states on free atoms' orbitals, made orthogonal by Löwdin's method, and our own script averages over energy, so counts and shares are approximate.", "A shell's centre is the mean energy of the middle 80% of its filled states, over all its element's atoms, and its marks are the means around their 10% and 90% points. Its count includes its share of the bonds, so a formally empty shell has one too.", "Energies are from the Fermi level, and states are counted down to −17 eV. A shell may have gaps between its marks, so its centre is a mean and needn't be a level. Weight in a distant band can pull a mark far out, and the centre too.", "Densities of states are of both spins, and are converged to about 5%, except beside narrow peaks and in dips. Those at the Fermi level are averaged over about 0.1 eV, so beside a steep edge they take in its tail.", "The rest of the states lies in shells that aren't named, such as most elements' outer s, or in no orbital, as between the atoms. Most metals' empty p shells aren't projected on, so their neighbours' counts and shares take in part of that weight.", "The d shell of Sc is wide enough to take in part of the neighbours' states, so its weight in the filled states and at the Fermi level can be too high.", "These states are calculated without spin–orbit coupling, which would split Sn 5p.", "The remaining notes are on the crystal's structure and ground state.", "r²SCAN can give a metal moments that are too large, or that the real one lacks, and can choose the wrong order."], "structure": {"cell": {"a": 7.702, "c": 4.117}, "sites": [["Sc", "3f", 0.4061, 0, 0], ["Sc", "3g", 0.7527, 0, 0.5], ["Al", "1a", 0, 0, 0], ["Sn", "2d", "1/3", "2/3", 0.5]], "relaxed_in": "r²SCAN", "starting_structure": "a calculated one from the Alexandria database"}, "values": {"filled_shells": {"Sc 3d": {"electrons_per_atom": 1.8, "centre_eV": -1.29, "lower_mark_eV": -3.9, "upper_mark_eV": -0.3}, "Al 3p": {"electrons_per_atom": 2.9, "centre_eV": -1.68, "lower_mark_eV": -3.5, "upper_mark_eV": -0.8}, "Sn 5s": {"electrons_per_atom": 1.4, "centre_eV": -7.64, "lower_mark_eV": -8.3, "upper_mark_eV": -5.5}, "Sn 5p": {"electrons_per_atom": 3.5, "centre_eV": -2.23, "lower_mark_eV": -3.7, "upper_mark_eV": -0.9}}, "states_at_the_fermi_level_per_eV_per_atom": 0.5, "mean_states_per_eV_per_atom_in_ranges_from_the_fermi_level": {"−1.5 to 0 eV": 0.86, "−0.3 to 0 eV": 0.53, "0 to 0.3 eV": 0.56, "0 to 1.5 eV": 0.95}, "shares_at_the_fermi_level_percent": {"Sc 3d": 87, "Sn 5p": 4, "Al 3p": 2, "the rest": 6}, "states_at_the_fermi_level_per_eV_per_atom_of_its_element": {"Sc 3d": 0.65, "Al 3p": 0.11, "Sn 5s": 0.006, "Sn 5p": 0.093}}, "ground_state": {"method": "r²SCAN", "program": "our DFT code", "energy_above_hull_meV_per_atom": 35, "magnetic_order": "ferromagnetic"}, "notes_on_the_results": {"notes": ["Within 1.5 eV of the Fermi level the density of states, per eV and atom and averaged over about 0.1 eV, is highest (1.53) at +1.20 eV. It stays above half of that from +0.28 to +1.38 eV. Within 1.5 eV of the Fermi level it is lowest (0.50) at +0.05 eV."]}, "run_times": {"this_property": ["Our DFT code, r²SCAN single point with density of states (9 atoms, 324 k-points, 1,600-point k-mesh for the density of states, spin-polarised): 32 s on 16 vCPUs (AMD EPYC)."]}}